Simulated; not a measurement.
{"formula": "Fe2Pd3Cu", "space_group": "P4/mmm", "property": "magnetocrystalline anisotropy and orbital moments", "method": {"name": "r²SCAN with spin–orbit coupling, in the projected form, by second variation, summed by tetrahedra", "program": "dft", "known_error": "On 20 ferromagnetic metals in our tests, given their measured structures and orders, it had the measured easy direction for 16 and the anisotropy constant within a factor of two for 10, but another order can reverse its sign. r²SCAN has no unique form for spins that can tilt. On 60 random magnets with small cells, in the DFT code but with smearing, older PAW data and coarser k-meshes, the spin–orbit part in its multicollinear form, which we trust less, differed from the projected form's by a median of 21%, and had the other sign for 6. In the projected form, second variation came within 10% of self-consistent runs for 56 of the 58 of those that had both."}, "notes": ["The anisotropy is for 0 K, and includes the dipolar energy. We haven't tested the orbital moments against measurements.", "An element's sites are numbered as they come in the structure.", "The remaining notes are on the crystal's structure and ground state.", "r²SCAN puts the magnetic metals Cr, Fe and Co too low in energy beside many of their compounds, so one that has been made can seem unstable, most of all where that element is among its competing phases.", "r²SCAN can give a metal moments that are too large, or that the real one lacks, and can choose the wrong order."], "caution": "Some of these results are doubtful; see the notes after them.", "values": {"anisotropy_constant_MJ_per_m3": -0.025, "anisotropy_energy_meV_per_magnetic_atom": -0.0064, "easy_plane_at_right_angles_to": "c", "direction_is_clear_of_the_k_point_error": false, "spin_magnetisation_T": 1.04, "orbital_moments_μB": {"spins along c": {"Fe": 0.067, "Pd1": 0.033, "Pd2": 0.022}, "spins along a": {"Fe": 0.055, "Pd1": 0.034, "Pd2": 0.027}}}, "structure": {"cell": {"a": 2.739, "c": 10.857}, "sites": [["Fe", "2g", 0, 0, 0.1698], ["Pd", "1c", 0.5, 0.5, 0], ["Pd", "2h", 0.5, 0.5, 0.3355], ["Cu", "1b", 0, 0, 0.5]], "relaxed_in": "r²SCAN", "starting_structure": "a calculated one from the Alexandria database"}, "ground_state": {"method": "r²SCAN", "program": "dft", "energy_above_hull_meV_per_atom": 28, "magnetic_order": "ferromagnetic"}, "notes_on_the_results": {"notes": ["Spin–orbit coupling is added to the collinear state by second variation. In r²SCAN the spin moments within atomic spheres are Fe 3.32, Pd1 0.39, Pd2 0.25 μB. The magnetic atoms are taken to be those of Fe.", "The spins come out lying in the plane at right angles to c. Along c they cost 0.0064 meV per magnetic atom more, so K = −0.0252 MJ/m³, to within about 0.0357 from the k-points and how they are summed. K is too near its error, so which direction is easier isn't settled.", "In meV per magnetic atom, the energy along a less that along c is made of +0.084 from spin–orbit coupling in second variation with smearing, −0.004 from removing the smearing and −0.087 from the dipolar fields between the atoms (without a sample's shape). Half the change in each element's spin–orbit energy is Fe +0.066, Pd −0.008, Cu +0.021. That splits what two elements cause together equally between them, and would add up to the first part if second order were exact.", "Orbital moments are means over a site's atoms, projected on orthogonalised (Löwdin) atomic orbitals, in second variation, and positive where parallel to the atom's spin.", "The anisotropy field 2|K|/M would be 0.061 T, but no field, magnetic hardness or energy product is given as a value, since K's sign isn't settled.", "The dipolar part is summed over the spin density of the run without spin–orbit coupling. It leaves out each atom's field on itself, taking an atom to be all the points that lie nearest to it. With touching spheres as the atoms, it would be −0.085 meV per magnetic atom, in place of −0.087.", "In its projected form, r²SCAN sees the spin density only along the direction that is being tested, so a tilt of the spins away from that direction has no exchange field.", "The finest k-mesh has 5,184 points. The directions' energies are summed on it by tetrahedra, which have no smearing but converge more slowly with the k-mesh. The density, the spin and orbital moments and the elements' shares have a Gaussian smearing of 0.1 eV. The PAW data and the cutoff, of 561 eV, are the defaults of the DFT code."]}, "run_times": {"this_property": ["r²SCAN single point (6 atoms, 648 k-points, spin-polarised): 35 s on 4 vCPUs (Intel Xeon).", "NumPy and SciPy, dipolar sum over the spin density: 4 s on 4 vCPUs (Intel Xeon).", "r²SCAN single point with force-theorem magnetic anisotropy, continued from the converged state (6 atoms, 648 k-points, 5,184-point k-mesh for the non-self-consistent bands, spin-polarised): 3.5 min on 4 vCPUs (Intel Xeon).", "Together these used 16 vCPU-minutes."]}}